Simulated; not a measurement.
{"formula": "KTlCuCl3", "space_group": "Cmcm", "property": "orbital make-up of the electronic states", "method": {"name": "r²SCAN+rVV10, with Löwdin's projections of the states", "program": "our DFT code", "known_error": "In our tests on 61 crystals, our DFT code and VASP agreed within 0.05 eV on a centre and 1 point on a share nine times in ten, but another choice of orbitals often changes a share by 10 to 60% of itself, and typically moves a centre by 0.1 eV, or by 0.3 for an early metal's d and 0.7 for a metal's p."}, "notes": ["Our DFT code projects the states on free atoms' orbitals, made orthogonal by Löwdin's method, and our own script averages over energy, so counts and shares are approximate.", "A shell's centre is the mean energy of the middle 80% of its filled states, over all its element's atoms, and its marks are the means around their 10% and 90% points. Its count includes its share of the bonds, so a formally empty shell has one too.", "Energies are from the valence-band top, and states are counted down to −12 eV, or −17 for K 3p, Tl 6s, Tl 6p and Cl 3p. A shell may have gaps between its marks, so its centre is a mean and needn't be a level. Weight in a distant band can pull a mark far out, and the centre too.", "The shares of the highest filled and the lowest empty state are means over any states that are degenerate with them. Those within 0.3 eV can differ, since a flatter band nearby can outweigh that state.", "The rest of the states lies in shells that aren't named, such as most elements' outer s, or in no orbital, as between the atoms. Most metals' empty p shells aren't projected on, so their neighbours' counts and shares take in part of that weight.", "These states are calculated without spin–orbit coupling, which would split Tl 6p.", "The remaining notes are on the crystal's structure and ground state.", "r²SCAN binds monovalent Cu in halides too weakly against divalent Cu and the metal, by 0.3 to 0.5 eV for each Cu atom in our tests against measurement. So it makes the real CuCl, CuBr and CuI unstable, and halides with less Cu too stable.", "r²SCAN+rVV10 puts Cu's and Ag's filled d levels too high, so such a compound's gap is typically 1 to 2 eV too narrow, and can close.", "With spin–orbit coupling a gap in r²SCAN+rVV10 is usually too narrow, so it needn't be nearer the real one than the gap without."], "caution": "The crystal's structure or ground state is in some doubt; see the notes after the results.", "values": {"filled_shells": {"K 3p": {"electrons_per_atom": 6.0, "centre_eV": -13.57, "lower_mark_eV": -13.6, "upper_mark_eV": -13.5}, "Tl 6s": {"electrons_per_atom": 1.9, "centre_eV": -4.82, "lower_mark_eV": -6.5, "upper_mark_eV": -2.3}, "Tl 6p": {"electrons_per_atom": 0.9, "centre_eV": null, "lower_mark_eV": null, "upper_mark_eV": -1.5}, "Cu 3d": {"electrons_per_atom": 9.8, "centre_eV": -0.78, "lower_mark_eV": -3.1, "upper_mark_eV": -0.2}, "Cl 3p": {"electrons_per_atom": 5.6, "centre_eV": -3.73, "lower_mark_eV": -5.1, "upper_mark_eV": -1.9}}, "shares_within_0.3_eV_of_the_valence_band_top_percent": {"Cu 3d": 76, "Cl 3p": 20, "Tl 6p": 1, "Tl 6s": 1, "the rest": 2}, "shares_within_0.3_eV_of_the_conduction_band_bottom_percent": {"Tl 6p": 60, "Cl 3p": 7, "Cu 3d": 2, "the rest": 30}, "shares_of_the_highest_filled_state_percent": {"Cu 3d": 73, "Cl 3p": 22, "Tl 6s": 2, "the rest": 2}, "shares_of_the_lowest_empty_state_percent": {"Tl 6p": 55, "Cl 3p": 4, "Cu 3d": 2, "the rest": 39}}, "structure": {"cell": {"a": 3.949, "b": 20.653, "c": 7.402}, "sites": [["K", "4c", 0, 0.1766, 0.25], ["Tl", "4c", 0, 0.9815, 0.25], ["Cu", "4c", 0, 0.3559, 0.25], ["Cl", "4c", 0, 0.7909, 0.25], ["Cl", "8f", 0, 0.4087, 0.5193]], "relaxed_in": "r²SCAN+rVV10", "starting_structure": "a calculated one, made by putting other elements into a structure from the Materials Project or the Crystallography Open Database and relaxing it with the learned potential PET-OMat"}, "ground_state": {"method": "r²SCAN+rVV10", "program": "our DFT code", "energy_above_hull_meV_per_atom": 10, "magnetic_order": "none"}, "notes_on_the_results": {"notes": ["Part of Tl 6p lies far down, among the s bands, which pull its lower mark down to −16.0 eV, and can pull its centre too, which comes out at −6.03 eV, so neither is given as a value.", "The highest energy at which K 3p holds most of the states is −13.48 eV, and the next band begins 1.90 eV above that.", "The remaining notes are on the crystal's structure and ground state.", "The crystal's strongest bonds, judged by their lengths, formed layers before its relaxation, and now form a three-dimensional network."]}, "run_times": {"this_property": ["Our DFT code, r²SCAN+rVV10 single point with density of states (12 atoms, 196 k-points, 1,568-point k-mesh for the density of states): 23 s on 16 vCPUs (AMD EPYC)."]}}